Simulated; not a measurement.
{"material": "amorphous SiO₂/largely crystalline HfO₂ with an oxide layer of Pm, at 3.6×10¹⁴ cations/cm²", "family": "thinner and thicker dipole layers between amorphous silica and largely crystalline hafnia", "design": {"dopant": "Pm", "codopant": null, "share": 50, "cations": 4}, "added_cations_1e14_per_cm2": {"Pm": 3.63}, "method": "Learned potentials made this structure. NEP89 quenched the two films, and PET-MAD relaxed them, and then, with every mass set to 25 u, melted the middle of the stack at 5000 K, held it at 3200 K for 4.5 ps, cooled it to 1400 K in 9 ps and then to 100 K, and relaxed it. r²SCAN in our DFT code at 500 eV (PAW, Γ point, dipole correction) then relaxed it for up to 12 steps, towards 0.12 eV/Å. Atoms tagged 0 stayed where the potentials put them, and those tagged 2 moved as one body. The undoped stacks' and crystalline oxides' values were calculated beforehand in our DFT code, with the same PAW files. A threshold shift is the vacuum step of a blank, which is the same stack with a layer of HfO₂, less this stack's. The learned potential is poor for open 4f shells, so it melted La in place of Pm, and only the DFT relaxation tells the two apart. There Pm is trivalent, with its 4f electrons held in the core, so their levels are left out of the gap. The blank's layer has as many cations as this one. What HSE06 adds to the blank is taken from a blank with eight. No cell was tested for whether bonds still join the silica to the hafnia.", "check_against_measurements": "At this dose the method failed its check. With La, Al and Y, mean shifts from the blank were 0.165 V off, where predicting no shift gives 0.166, though the three came out in the measured order. From the stack with no layer, which wasn't the check's zero, they were 0.05 V off. The measured values were interpolated or scaled from other doses, and the other elements and quantities are unchecked at this one. No measured shift was compared for Pm.", "limits": "There is no silicon channel, gate metal or fixed charge, and the layer was put at the interface by hand. The potentials have no explicit long-range electrostatics. PET-MAD's energies favour large dipoles more than r²SCAN's do, so it probably exaggerates differences between layers. The slab's free faces can set its gap. The melt's height is fixed by an assumed volume for each oxide, which the added thickness mostly repeats.", "note": "This is one small glass. Its step scatters from glass to glass by 0.6 to 1.2 V, depending on the layer, so only the mean of many is a prediction. A state's shares are as our DFT code divides it among the atoms, and another division would give other shares.", "caution": "Some of these results are doubtful; see the notes after them.", "zero_of_the_shifts": "The blank only adds HfO₂ to HfO₂, which should shift nothing, yet its vacuum step lies 0.21 ± 0.05 V from that of the stack with no layer, for an unknown cause. So the zero of these shifts is unsure by about that much, and those from the blank were mostly more negative than the measured ones.", "threshold_shift_of_all_cells_V": {"mean": -0.421, "standard_error": 0.082, "cells": 128, "mean_from_the_stack_with_no_layer": -0.207}, "r2SCAN": {"vacuum_step_hafnia_less_silica_eV": -1.74, "slab_gap_eV": 3.893, "highest_filled_state_shares": {"O": 0.94, "Si": 0.03, "Hf": 0.0, "Pm": 0.02}, "lowest_empty_state_shares": {"O": 0.48, "Si": 0.0, "Hf": 0.51, "Pm": 0.0}, "threshold_shift_V": -0.078, "largest_force_left_eV_per_angstrom": 0.047, "dopants": {"Pm": {"effective_coordination_number": 5.02, "oxygen_bond_angstrom": 2.347, "share_of_its_oxygens_on_Si": 0.5, "share_of_its_oxygens_on_Hf": 0.7}}, "Si_O_Si_bridges": 41, "oxygens_on_one_Si": 14, "O_O_bonds": 0}, "structure_from_the_learned_potentials": {"cell_angstrom": [10.5, 10.5, 28.0], "elements": "O O O Si O O Si Si O O O O O O Si O O Si Si O O O Si O O Si Si Si Si O O O Si Si O O O O O O O O O Si O Si O O O O O O Si Si Si O Si O Si O Si O O Si O Si Si O O O O O O O Hf Hf O O O Hf O O O Hf O Hf Hf O O O O Hf O Hf O O Hf O Hf O Hf O O Hf O Hf O O O O O O Hf O O O O Hf Hf Hf O O O O O Hf O Hf O O O Hf Hf Hf O O Hf O Hf O O O O O Pm Pm O O O Pm Pm O O O", "tags": "0101010001001100011110011111000000101000011100110011001110000000111100112121111221111222211111112111122221221222211122112221111212112112212211211111111111", "positions_angstrom": [[1.491, 1.993, 8.836], [2.231, 4.48, 10.092], [9.067, 2.102, 5.33], [1.277, 6.704, 13.49], [9.126, 8.83, 7.488], [10.278, 1.779, 17.308], [10.117, 4.784, 8.212], [3.852, 3.66, 6.499], [1.049, 8.034, 7.554], [5.08, 0.424, 11.134], [8.272, 7.332, 5.487], [5.706, 0.946, 8.057], [7.245, 2.149, 9.731], [0.344, 10.195, 8.811], [5.2, 6.271, 7.114], [8.322, 10.027, 5.292], [3.523, 3.583, 8.059], [1.003, 0.75, 9.793], [2.028, 10.103, 17.103], [0.368, 5.618, 16.886], [6.649, 8.974, 12.077], [2.605, 4.09, 5.587], [10.39, 8.672, 8.49], [2.343, 0.144, 10.555], [9.192, 4.254, 12.388], [9.566, 0.559, 12.134], [5.985, 9.596, 10.771], [8.996, 5.229, 11.082], [1.323, 4.971, 5.961], [8.034, 4.657, 5.684], [4.728, 7.453, 6.108], [4.507, 6.543, 8.561], [7.152, 0.854, 8.808], [3.943, 8.838, 6.404], [4.92, 8.548, 10.18], [4.949, 4.838, 6.409], [10.018, 4.846, 9.824], [9.481, 3.463, 7.508], [6.614, 1.457, 5.611], [8.233, 0.871, 7.589], [0.058, 4.29, 5.222], [7.125, 9.976, 9.676], [1.558, 0.604, 15.873], [3.846, 7.849, 9.241], [1.112, 4.947, 7.589], [1.286, 8.006, 5.942], [10.432, 1.222, 10.915], [3.636, 2.386, 10.365], [4.82, 10.1, 5.977], [6.773, 6.34, 7.375], [7.514, 5.222, 10.521], [10.384, 7.935, 9.905], [9.26, 3.594, 5.89], [5.319, 1.043, 6.467], [2.612, 3.124, 9.305], [2.35, 6.844, 14.689], [3.569, 1.009, 11.272], [9.29, 6.03, 7.572], [9.034, 8.709, 5.863], [0.013, 8.662, 5.214], [8.076, 6.075, 6.491], [2.578, 8.879, 5.553], [1.52, 6.485, 5.464], [8.101, 0.973, 5.966], [0.012, 0.625, 13.483], [2.814, 5.695, 11.025], [10.093, 8.062, 11.496], [1.839, 5.69, 12.352], [3.565, 8.89, 7.983], [4.25, 2.17, 6.071], [3.196, 1.206, 12.799], [9.399, 9.473, 11.788], [6.876, 5.333, 22.08], [5.826, 5.144, 16.442], [4.163, 5.57, 22.18], [9.509, 4.524, 14.335], [5.844, 3.515, 12.977], [8.64, 0.037, 15.959], [8.494, 2.656, 14.827], [4.28, 1.667, 22.219], [8.187, 0.218, 22.222], [3.66, 9.989, 17.209], [6.058, 2.389, 15.713], [6.978, 6.904, 16.275], [5.865, 7.138, 18.03], [6.945, 7.26, 21.393], [1.381, 3.526, 20.611], [5.242, 7.283, 22.613], [10.461, 3.45, 22.199], [6.371, 8.838, 15.963], [0.41, 3.349, 15.275], [7.296, 3.578, 16.882], [9.284, 6.713, 11.742], [5.868, 8.797, 13.87], [8.259, 1.24, 19.937], [1.336, 10.374, 18.553], [9.538, 9.04, 22.015], [0.807, 7.106, 18.877], [6.855, 2.044, 13.75], [3.404, 7.167, 18.411], [6.657, 0.422, 16.437], [8.004, 8.018, 22.786], [8.29, 6.143, 20.249], [9.154, 5.07, 21.774], [5.671, 1.917, 20.786], [0.481, 3.617, 17.343], [2.694, 2.077, 21.138], [4.874, 5.357, 20.365], [4.022, 8.737, 13.539], [2.309, 4.983, 21.617], [2.958, 10.459, 22.379], [8.463, 8.974, 20.305], [6.365, 3.839, 20.632], [6.125, 6.811, 14.344], [3.45, 9.535, 20.036], [1.908, 3.769, 18.699], [10.237, 6.73, 22.259], [4.153, 8.897, 21.849], [1.958, 6.801, 16.93], [4.713, 8.875, 18.534], [4.611, 3.617, 22.694], [5.471, 10.478, 22.34], [7.998, 3.257, 21.678], [8.14, 5.172, 15.618], [8.572, 7.43, 17.382], [9.548, 6.168, 18.497], [1.496, 8.698, 16.472], [9.365, 1.762, 21.556], [9.11, 4.198, 17.994], [0.186, 0.312, 22.167], [7.641, 1.759, 17.542], [10.067, 1.352, 15.353], [6.807, 0.077, 20.714], [4.673, 5.507, 18.098], [4.264, 5.373, 11.638], [2.857, 7.31, 22.075], [1.667, 0.181, 20.646], [3.303, 5.29, 16.65], [1.273, 6.788, 20.868], [5.778, 8.731, 20.446], [0.34, 1.763, 20.109], [0.029, 5.1, 20.233], [0.815, 8.756, 20.982], [6.267, 10.209, 18.404], [2.215, 9.942, 13.836], [4.508, 5.206, 14.147], [2.721, 7.137, 10.204], [6.123, 0.288, 14.355], [6.267, 4.057, 18.656], [9.3, 10.434, 18.363], [5.911, 3.767, 10.568], [8.155, 1.245, 12.441], [10.415, 6.239, 14.162], [0.893, 8.07, 12.574]]}, "structure_after_r2SCAN": {"cell_angstrom": [10.5, 10.5, 28.0], "elements": "O O O Si O O Si Si O O O O O O Si O O Si Si O O O Si O O Si Si Si Si O O O Si Si O O O O O O O O O Si O Si O O O O O O Si Si Si O Si O Si O Si O O Si O Si Si O O O O O O O Hf Hf O O O Hf O O O Hf O Hf Hf O O O O Hf O Hf O O Hf O Hf O Hf O O Hf O Hf O O O O O O Hf O O O O Hf Hf Hf O O O O O Hf O Hf O O O Hf Hf Hf O O Hf O Hf O O O O O Pm Pm O O O Pm Pm O O O", "tags": "0101010001001100011110011111000000101000011100110011001110000000111100112121111221111222211111112111122221221222211122112221111212112112212211211111111111", "positions_angstrom": [[1.491, 1.993, 8.836], [2.179, 4.453, 10.007], [9.067, 2.102, 5.33], [1.215, 6.601, 13.347], [9.126, 8.83, 7.488], [10.242, 1.508, 17.087], [10.117, 4.784, 8.212], [3.852, 3.66, 6.499], [1.049, 8.034, 7.554], [5.081, 0.412, 11.148], [8.272, 7.332, 5.487], [5.706, 0.946, 8.057], [7.172, 2.157, 9.735], [0.36, 10.177, 8.821], [5.2, 6.271, 7.114], [8.322, 10.027, 5.292], [3.523, 3.583, 8.059], [0.986, 0.762, 9.782], [1.944, 9.795, 16.824], [0.309, 5.324, 16.609], [6.607, 8.882, 12.041], [2.605, 4.09, 5.587], [10.39, 8.672, 8.49], [2.308, 0.172, 10.599], [9.095, 4.19, 12.298], [9.485, 0.484, 11.989], [5.975, 9.573, 10.754], [8.903, 5.2, 11.022], [1.323, 4.971, 5.961], [8.034, 4.657, 5.684], [4.728, 7.453, 6.108], [4.507, 6.543, 8.561], [7.152, 0.854, 8.808], [3.943, 8.838, 6.404], [4.88, 8.561, 10.166], [4.949, 4.838, 6.409], [9.972, 4.828, 9.814], [9.481, 3.463, 7.508], [6.614, 1.457, 5.611], [8.233, 0.871, 7.589], [0.058, 4.29, 5.222], [7.119, 9.974, 9.673], [1.44, 0.319, 15.625], [3.827, 7.844, 9.227], [1.112, 4.947, 7.589], [1.286, 8.006, 5.942], [10.354, 1.24, 10.833], [3.658, 2.387, 10.342], [4.82, 10.1, 5.977], [6.773, 6.34, 7.375], [7.424, 5.205, 10.455], [10.394, 7.854, 9.859], [9.26, 3.594, 5.89], [5.319, 1.043, 6.467], [2.615, 3.104, 9.282], [2.406, 6.502, 14.437], [3.579, 1.024, 11.266], [9.29, 6.03, 7.572], [9.034, 8.709, 5.863], [0.013, 8.662, 5.214], [8.076, 6.075, 6.491], [2.578, 8.879, 5.553], [1.52, 6.485, 5.464], [8.101, 0.973, 5.966], [-0.043, 0.486, 13.31], [2.721, 5.668, 10.942], [10.036, 7.998, 11.43], [1.576, 5.66, 12.095], [3.565, 8.89, 7.983], [4.25, 2.17, 6.071], [3.202, 1.232, 12.791], [9.332, 9.42, 11.602], [6.81, 5.02, 21.781], [5.778, 4.914, 16.178], [4.098, 5.258, 21.881], [9.493, 4.393, 14.212], [5.745, 3.379, 12.844], [8.534, -0.244, 15.787], [8.366, 2.505, 14.701], [4.215, 1.355, 21.92], [8.122, -0.094, 21.923], [3.571, 9.785, 16.989], [5.937, 2.177, 15.553], [6.895, 6.711, 16.084], [5.847, 6.822, 17.855], [6.88, 6.948, 21.095], [1.316, 3.214, 20.312], [5.177, 6.97, 22.314], [10.396, 3.138, 21.9], [6.099, 8.624, 15.891], [0.34, 3.08, 15.049], [7.266, 3.353, 16.62], [9.189, 6.68, 11.695], [5.668, 8.63, 13.751], [8.192, 0.946, 19.653], [1.178, 10.003, 18.252], [9.473, 8.728, 21.716], [0.779, 6.792, 18.576], [6.712, 1.869, 13.612], [3.38, 6.895, 18.054], [6.54, 0.224, 16.277], [7.939, 7.706, 22.488], [8.225, 5.83, 19.95], [9.088, 4.757, 21.475], [5.605, 1.604, 20.488], [0.449, 3.34, 17.093], [2.629, 1.764, 20.839], [4.808, 5.045, 20.066], [3.843, 8.664, 13.35], [2.244, 4.67, 21.318], [2.893, 10.147, 22.08], [8.397, 8.661, 20.006], [6.3, 3.526, 20.333], [5.988, 6.656, 14.179], [3.383, 9.217, 19.729], [1.898, 3.496, 18.427], [10.172, 6.417, 21.961], [4.088, 8.584, 21.55], [1.925, 6.496, 16.629], [4.683, 8.598, 18.218], [4.546, 3.305, 22.395], [5.406, 10.165, 22.041], [7.933, 2.945, 21.379], [8.088, 5.036, 15.426], [8.521, 7.227, 17.154], [9.496, 5.905, 18.203], [1.521, 8.386, 16.127], [9.3, 1.449, 21.257], [9.061, 3.922, 17.716], [0.12, -0.0, 21.868], [7.618, 1.532, 17.299], [9.907, 1.127, 15.165], [6.742, -0.235, 20.415], [4.621, 5.204, 17.83], [4.123, 5.295, 11.638], [2.791, 6.998, 21.776], [1.602, -0.132, 20.347], [3.257, 4.951, 16.352], [1.208, 6.475, 20.569], [5.713, 8.419, 20.147], [0.275, 1.452, 19.801], [-0.04, 4.786, 19.923], [0.75, 8.444, 20.684], [6.196, 10.004, 18.223], [2.105, 9.956, 13.588], [4.442, 5.034, 14.051], [2.692, 7.127, 10.161], [6.053, 0.085, 14.218], [6.193, 3.758, 18.371], [9.223, 10.229, 18.101], [5.855, 3.759, 10.577], [8.079, 1.136, 12.348], [10.388, 6.124, 14.079], [0.81, 8.047, 12.557]]}, "notes_on_the_results": {"known_limit": "Where our DFT code holds a lanthanide's 4f shell in the core, it uses pslibrary's PAW files with an added f projector. That projector was set by agreement with VASP, so a repeat in VASP isn't wholly independent. "}, "run_times": ["melt and quench of 2 cells with the learned potential PET-MAD, 64 runs (154 atoms): 2,827 to 5,290 s each on 4 vCPUs (AMD EPYC).", "r²SCAN relaxation in our DFT code, 128 runs (154 atoms): 116 to 854 s each on 16 vCPUs (AMD EPYC, Intel Xeon).", "HSE06 single point in our DFT code, 4 runs (154 atoms): 492 to 603 s each on 16 vCPUs (AMD EPYC)."]}